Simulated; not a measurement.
{"formula": "ScInAl2", "space_group": "P4/mmm", "property": "electric field gradients and quadrupole couplings", "method": {"name": "r²SCAN", "program": "dft", "known_error": "In our tests on 74 crystals, 83 quadrupole couplings of various elements lay typically 10% from the measured ones, and within 25% four times in five, though small ones can be far off."}, "notes": ["The gradients are for atoms at rest. Vzz is the tensor's principal value of largest size. A coupling is the size of eQVzz/h, for the isotope's tabulated quadrupole moment Q (Stone, IAEA, INDC(NDS)-0833, 2021).", "Spin–orbit coupling is left out, which can move the gradients at and beside In. In our tests it moved some heavy elements' by next to nothing, and Bi's in Bi₂Se₃ by over half."], "caution": "Some of these results are doubtful; see the notes after them.", "structure": {"cell": {"a": 4.233, "c": 4.194}, "sites": [["Sc", "1a", 0, 0, 0], ["In", "1c", 0.5, 0.5, 0], ["Al", "2e", 0, 0.5, 0.5]], "relaxed_in": "r²SCAN", "starting_structure": "a calculated one from the Alexandria database"}, "values": {"sites": {"Sc": {"Vzz_1e21_V_per_m2": -0.31, "asymmetry": 0.0, "isotope": "45Sc", "quadrupole_coupling_size_MHz": 1.67, "highest_NQR_line_MHz": 0.358}, "In": {"Vzz_1e21_V_per_m2": 9.07, "asymmetry": 0.0, "isotope": "115In", "quadrupole_coupling_size_MHz": 169, "highest_NQR_line_MHz": 28.2}, "Al": {"Vzz_1e21_V_per_m2": 2.01, "asymmetry": 0.23, "Vzz_axis": "at right angles to c", "isotope": "27Al", "quadrupole_coupling_size_MHz": 7.12, "highest_NQR_line_MHz": 2.11}}}, "ground_state": {"method": "r²SCAN", "program": "dft", "energy_above_hull_meV_per_atom": 55, "magnetic_order": "none"}, "notes_on_the_results": {"notes": ["By Löwdin's projections, Al's p orbital along the axis of Vzz holds 0.62 electrons, and the two across it 0.78 each on average. These counts move charge from anions to cations, so they compare only between sites with like neighbours, and to about 0.03 electron. In our tests an imbalance of under 0.2 electron followed the gradient poorly.", "At Sc and In, a coarser mesh of k-points may change the gradient by up to a quarter, or by 0.04 × 10²¹ V/m² where it is small."]}, "run_times": {"this_property": ["r²SCAN single point with electric field gradients (4 atoms, 12,996 k-points): 13 s on 16 vCPUs (AMD EPYC).", "r²SCAN single point with electric field gradients (4 atoms, 5,096 k-points): 16 s on 4 vCPUs (Intel Xeon).", "r²SCAN single point (4 atoms, 2,662 k-points): 12 s on 4 vCPUs (Intel Xeon).", "Together these used 5.3 vCPU-minutes."]}}